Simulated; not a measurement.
{"formula": "LiYF4", "space_group": "I4_1/a", "property": "the optical frequencies, with the atoms that move in each", "method": {"name": "lattice dynamics at Γ, starting from the crystal as relaxed in rVV10", "program": "VASP 6.6.1", "run_in": "rVV10", "as_run": ["VASP calculated the vibrations at Γ from displacements in rVV10, for the relaxed crystal."], "in_general": "The harmonic frequencies at the zone centre of the primitive cell are calculated in the ground state's own method and magnetic order, for a metal or an insulator. They leave out the longitudinal shift, anharmonicity and the rest of the zone, so they can't show that a crystal is stable. Against 15 or more crystals' measurements, r²SCAN's and HSE06's highest frequency was typically 2 or 3% off, more if soft. Our DFT code gives the force constants, or VASP the forces on displaced atoms, from which our own scripts take them. The scripts impose the crystal's symmetry and the acoustic sum rule, and find the modes."}, "notes": ["VASP calculated the vibrations at Γ from displacements in rVV10, for the relaxed crystal."], "values": {"lowest_optical_vibration_at_Γ_in_cm⁻¹": 138, "highest_vibration_at_Γ_without_the_longitudinal_shift_in_cm⁻¹": 472}, "structure": {"origin_choice": 2, "cell": {"a": 5.192, "c": 10.827}, "sites": [["Li", "4a", 0, 0.25, 0.125], ["Y", "4b", 0, 0.25, 0.625], ["F", "16f", 0.1639, 0.0291, 0.7943]], "relaxed_in": "rVV10", "starting_structure": "a measured one from the Crystallography Open Database"}, "notes_on_the_results": {"notes": ["Optical vibrations at Γ in cm⁻¹, each with the element that has the largest share of its kinetic energy: 138 (×2, 88% F), 145 (100% F), 148 (×2, 63% F), 171 (59% F), 193 (×2, 54% Y), 196 (84% F), 229 (100% F), 234 (50% Y), 242 (43% F), 252 (100% F), 284 (×2, 80% F), 312 (×2, 96% F), 319 (×2, 75% F), 320 (73% F), 353 (100% F), 356 (73% F), 363 (×2, 68% F), 368 (56% F), 368 (84% F), 421 (100% F), 430 (61% Li), 434 (100% F), 450 (×2, 87% Li), 472 (×2, 69% Li). In a polar crystal these are the transverse frequencies.", "Each element's frequency in cm⁻¹, if one of its atoms moved in every primitive cell, all in step, with the other atoms held, as a root mean square over sites and directions: Li 404, Y 208 and F 294. The root mean square of all the frequencies at Γ, with the three acoustic ones as zero, is 304 cm⁻¹."]}, "run_times": {"this_calculation": ["VASP, rVV10 forces in one displaced cell for Γ phonons, 14 runs (12 atoms, 75 k-points): 90 s to 3.5 min each on 16 vCPUs, summing to 36 min."]}}